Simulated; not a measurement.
{"conductor": "W (bcc)", "grain_boundary": "asymmetric 35.4° boundary (1 -4 1)/(-11 -4 5) (Σ27)", "guest": "C", "series": ["One C atom in each repeat of the asymmetric 35.4° boundary (1 -4 1)/(-11 -4 5) (Σ27) of W (bcc)"], "method_of_the_energies": "Plane-wave PAW DFT in our DFT code, at 0 K, without vibrations or spin–orbit coupling. The periodic cell has 244 atoms, and two boundaries about 15 Å apart, which an inversion makes alike. r²SCAN relaxed its atoms (to 0.015 eV/Å, on a coarser mesh, and without the program's test for saddles) and its third vector. The energies are single points on a mesh of 16 k-points in the whole zone, in a single layer along the normal, with a Gaussian smearing of 0.15 eV extrapolated to none, and with the search for lower electronic states on. Those in PBEsol and RPBE are on r²SCAN's structures, scaled evenly to each method's own bulk volume. The plane waves fade out smoothly around 540 eV in r²SCAN, 510 eV in PBEsol and 510 eV in RPBE. The segregation energy is the cost of moving the guest to the boundary from the perfect crystal, so a negative one favours the boundary. In the perfect crystal the guest has the lowest of 2 forms that r²SCAN relaxed, in holes that a learned potential proposed or in an atom's place. That cell is fixed, and has 144 sites and 64 k-points. Any of the host's atoms that are gained or lost count at the bulk's energy. The clean boundary has the same cutoffs and k-points.", "method_of_the_resistance": "Landauer transmission at zero bias between two semi-infinite perfect crystals, from plane-wave PAW DFT in our DFT code, in r²SCAN, PBEsol and LAK (the meta-GGA of Lebeda, Aschebrock and Kümmel), all on one structure. The junction's potential comes from a slab of 365 atoms, with about 15 Å or more of each crystal, k-points that span 38 Å or more, a Gaussian smearing of 0.1 eV and no search for lower electronic states. Each crystal's potential comes from a bulk run of its own. The plane waves fade out smoothly around 540 eV in r²SCAN, 510 eV in PBEsol and 570 eV in LAK. The conductance per area, G, is averaged over the electrons' energies at 300 K, with the atoms at rest, and is summed over 42 inequivalent k-points in r²SCAN, on a fixed mesh of 10×8. With G₁ and G₂ the perfect crystals' ballistic conductances, the specific resistance is 1/G − (1/G₁ + 1/G₂)/2, a formula that takes the arriving electrons' directions to be randomised. 1 fΩ m² is 10⁻¹⁵ Ω m². The junction is one boundary of the periodic cell, cut midway to the next on each side, and not relaxed again. The program's second, refined self-consistent run was left out.", "structure_found_by": "The clean boundary is the lowest that r²SCAN relaxed after a search on learned potentials. The learned potential PET-MAD relaxed one C atom in each of 226 of the boundary's holes, which gave 77 unlike sites that lie within 4 Å of its plane and beside a disturbed atom. This series takes that potential's three lowest, and others spread evenly over its ranks. This one was number 55 from the lowest, and r²SCAN relaxed it, with no annealing. The guests repeat with the cell.", "tests": "For three lone O and C atoms at such boundaries in Ru and Cu, finer meshes at the boundary changed the segregation energy by at most 0.025 eV (2.5%). A finer sum over k-points, with 15 Å of each crystal in place of 11, changed the added resistance by at most 3% of itself. Thicker grains weren't tested with a guest. Without one, grains about 1.7 times as thick changed the resistance by 7% in MoSi2, by 4% in Cu and by under 2% in seven other conductors. On 15 ordered grain boundaries in 11 conductors, 25 Å of each crystal in the slab changed the resistance by at most 0.5%. As a second code, SIESTA with TBtrans repeated 21 of our smaller general boundaries and faults in PBEsol, on the same structures and by the same formula. Of those, 9 had guests, and all were drawn at random. Our DFT code's whole resistance differed from SIESTA's by a median 0.9%, and by at most 19%.", "lab_check": "We found no usable measurement of what a known amount of an impurity adds to a boundary's resistance. On elemental metals' clean boundaries this method missed its lab check, as in earlier studies, since real polycrystals resisted up to several times as much. These energies haven't been compared with measurements.", "geometry": {"chosen": "At random, from the boundaries with unlike planes on the two sides that fit a small periodic cell, are turned by over 15° and lie over 10° from a symmetric one, leaving out those near Σ3 to Σ11. It stands for a general boundary, but isn't a draw from a real film's.", "lower grain": {"plane": "(1 -4 1)", "along_x": "[-1 -1 -3]"}, "upper grain": {"plane": "(-11 -4 5)", "along_x": "[-1 -1 -3]"}, "disorientation_deg": 35.4, "that_smallest_equivalent_rotation's_axis_from_the_boundary's_normal_deg": 18, "sigma": 27, "largest_strain_of_either_grain_in_the_plane_percent": 0.0, "r²SCAN_lattice_constants_A": [3.169, 3.169, 3.169]}, "doubts": ["Some of these results are doubtful; see the notes after them."], "guests_per_nm2": 0.78, "segregation_energy_eV": {"r²SCAN": -0.76, "PBEsol": -0.82, "RPBE": -0.78}, "resistance": {"r²SCAN": {"specific_resistance_fOhm_m2": 1.51, "conductance_per_fOhm_m2": 0.3735, "perfect_crystal's_ballistic_conductance_per_fOhm_m2": {"lower grain": 0.867, "upper grain": 0.846}, "percent_of_channels_reflected": {"lower grain": 56.9, "upper grain": 55.9}, "percent_that_must_reflect_for_want_of_a_channel_at_the_same_wavevector_of_this_cell": {"lower grain": 6.0, "upper grain": 3.0}, "change_in_the_resistance_on_every_other_k_point_percent": 0.5}, "PBEsol": {"specific_resistance_fOhm_m2": 1.43, "conductance_per_fOhm_m2": 0.4015, "perfect_crystal's_ballistic_conductance_per_fOhm_m2": {"lower grain": 0.948, "upper grain": 0.93}, "percent_of_channels_reflected": {"lower grain": 57.6, "upper grain": 56.8}, "percent_that_must_reflect_for_want_of_a_channel_at_the_same_wavevector_of_this_cell": {"lower grain": 6.0, "upper grain": 4.0}, "change_in_the_resistance_on_every_other_k_point_percent": -1.3}, "LAK": {"specific_resistance_fOhm_m2": 1.69, "conductance_per_fOhm_m2": 0.331, "perfect_crystal's_ballistic_conductance_per_fOhm_m2": {"lower grain": 0.764, "upper grain": 0.735}, "percent_of_channels_reflected": {"lower grain": 56.7, "upper grain": 55.0}, "percent_that_must_reflect_for_want_of_a_channel_at_the_same_wavevector_of_this_cell": {"lower grain": 7.0, "upper grain": 3.0}, "change_in_the_resistance_on_every_other_k_point_percent": 2.8}, "PBEsol+SOC": {"no_result": "It ran out of memory."}}, "its_range_across_methods_as_percent_of_their_mean": 16.9, "resistivity_that_one_such_boundary_across_a_line_every_10_nm_would_add_uOhm_cm": {"r²SCAN": 15.1, "PBEsol": 14.3, "LAK": 16.9}, "the_clean_boundary": {"r²SCAN_energy_J_m2": 2.85, "specific_resistance_fOhm_m2": {"r²SCAN": 1.45, "PBEsol": 1.36, "LAK": 1.66}}, "added_resistance": {"fOhm_m2": {"r²SCAN": 0.057, "PBEsol": 0.061, "LAK": 0.031}, "as_percent_of_the_clean": {"r²SCAN": 3.9, "PBEsol": 4.5, "LAK": 1.8}, "agreement": "Every method has the resistance rise.", "fOhm_m2_on_every_other_k_point": {"r²SCAN": 0.047, "PBEsol": 0.059, "LAK": 0.053}}, "the_boundary": {"about": "In r²SCAN, against the perfect crystal with as many atoms. An atom is disturbed if its dozen or so nearest neighbours lie, as a root mean square, over 0.27 Å from their places on either side. Those counts, the distances and the holes are of the host's atoms alone. A guest's neighbours reach to 1.25 times its shortest bond to another element, allowing for the atoms' sizes.", "guests": [{"height_over_the_boundary's_plane_A": 3.7, "neighbours_A": [["W", 2.03], ["W", 2.04], ["W", 2.16], ["W", 2.2], ["W", 2.23], ["W", 2.24]], "Voronoi_volume_A3": 10.4, "Bader_charge_e": -1.63}], "the_guest_in_the_bulk": {"sort": "an added atom", "neighbours_A": [["W", 1.93], ["W", 1.93], ["W", 2.2], ["W", 2.2], ["W", 2.2], ["W", 2.2]], "Voronoi_volume_A3": 9.3, "Bader_charge_e": -1.73}, "farthest_that_a_host_atom_moved_A": 0.94, "with_the_guests": {"repeat's_area_A2": 127.8, "excess_volume_A3_per_A2": 0.34, "disturbed_atoms_per_nm2": 43.8, "thickness_of_their_layer_A": 9.7, "change_in_pairs_within_3.83_A_per_nm2": {"W–W": -13.3}, "shortest_distances_A": {"W–W": {"here": 2.54, "in_the_bulk": 2.74}}, "roomiest_hole's_distance_to_its_atoms_A": {"here": 2.12, "in_the_bulk": 1.77}}, "clean": {"repeat's_area_A2": 127.8, "excess_volume_A3_per_A2": 0.29, "disturbed_atoms_per_nm2": 37.6, "thickness_of_their_layer_A": 6.4, "change_in_pairs_within_3.83_A_per_nm2": {"W–W": -9.4}, "shortest_distances_A": {"W–W": {"here": 2.55, "in_the_bulk": 2.74}}, "roomiest_hole's_distance_to_its_atoms_A": {"here": 2.11, "in_the_bulk": 1.77}}}, "structure": {"repeat_in_the_plane_A": [[10.5103, 0.0, 0.0], [0.4777, 12.1613, 0.0]], "lower_crystal": {"fills_the_heights_below_A": -0.373, "vectors_A": [[-1.911, -4.0538, 0.0], [5.2552, 0.0, 0.0], [-2.8664, -1.126, 0.7469]], "atoms_A": [["W", 5.494, 6.081, 0.0]]}, "atoms_between_A": [["W", 2.155, 10.144, -0.016], ["W", 7.411, 10.144, -0.014], ["W", 5.494, 6.081, 0.0], ["W", 0.239, 6.081, 0.0], ["W", 3.577, 2.017, 0.014], ["W", 8.833, 2.017, 0.016], ["W", 4.545, 9.016, 0.726], ["W", 9.801, 9.015, 0.728], ["W", 2.624, 4.946, 0.758], ["W", 7.882, 4.947, 0.761], ["W", 0.71, 0.901, 0.769], ["W", 5.965, 0.9, 0.769], ["W", 6.937, 7.887, 1.465], ["W", 1.682, 7.886, 1.466], ["W", 3.576, 11.942, 1.495], ["W", 8.831, 11.941, 1.5], ["W", 5.009, 3.82, 1.509], ["W", 10.266, 3.821, 1.51], ["W", 4.064, 6.75, 2.217], ["W", 9.322, 6.75, 2.223], ["W", 0.708, 10.828, 2.229], ["W", 5.965, 10.829, 2.23], ["W", 2.134, 2.702, 2.264], ["W", 7.393, 2.702, 2.266], ["W", 3.109, 9.7, 2.954], ["W", 8.365, 9.698, 2.96], ["W", 6.444, 5.617, 2.981], ["W", 1.186, 5.618, 2.988], ["W", 4.513, 1.581, 3.015], ["W", 9.766, 1.582, 3.017], ["W", 5.514, 8.555, 3.672], ["W", 10.772, 8.556, 3.68], ["W", 3.566, 4.484, 3.76], ["W", 8.829, 4.487, 3.764], ["W", 1.655, 0.474, 3.775], ["W", 6.913, 0.474, 3.777], ["W", 7.9, 7.408, 4.417], ["W", 2.641, 7.41, 4.42], ["W", 4.512, 11.523, 4.507], ["W", 5.951, 3.378, 4.513], ["W", 9.767, 11.523, 4.517], ["W", 0.69, 3.38, 4.523], ["W", 1.691, 10.412, 5.159], ["W", 6.948, 10.408, 5.166], ["W", 5.02, 6.286, 5.188], ["W", 10.282, 6.286, 5.224], ["W", 3.042, 2.257, 5.284], ["W", 8.309, 2.261, 5.294], ["W", 4.135, 9.192, 5.804], ["W", 9.394, 9.172, 5.813], ["W", 7.433, 5.187, 5.969], ["W", 2.159, 5.194, 5.988], ["W", 0.14, 1.189, 6.038], ["W", 5.394, 1.192, 6.042], ["W", 6.515, 8.104, 6.588], ["W", 1.278, 8.122, 6.608], ["W", 4.508, 4.007, 6.786], ["W", 9.784, 4.039, 6.818], ["W", 5.394, 11.151, 7.371], ["W", 10.65, 11.155, 7.376], ["W", 3.603, 7.015, 7.424], ["W", 8.846, 7.013, 7.453], ["W", 6.893, 2.979, 7.544], ["W", 1.599, 2.978, 7.543], ["W", 7.681, 0.514, 7.565], ["W", 2.454, 0.525, 7.581], ["W", 8.031, 10.096, 7.745], ["W", 2.782, 10.101, 7.754], ["W", 5.938, 5.856, 8.091], ["W", 0.775, 5.953, 8.198], ["W", 5.336, 8.837, 8.732], ["W", 10.568, 8.852, 8.737], ["W", 3.124, 4.549, 8.95], ["W", 10.075, 1.425, 8.955], ["W", 4.825, 1.429, 8.962], ["W", 8.376, 4.595, 8.974], ["W", 6.7, 11.285, 9.665], ["W", 1.456, 11.246, 9.67], ["W", 2.733, 8.815, 9.967], ["W", 8.081, 8.974, 10.022], ["W", 5.638, 4.115, 10.106], ["W", 0.419, 4.169, 10.176], ["W", 4.19, 6.633, 10.19], ["W", 9.606, 6.653, 10.212], ["W", 7.21, 1.912, 10.302], ["W", 1.932, 1.894, 10.303], ["W", 6.806, 6.788, 10.439], ["W", 3.87, 11.721, 10.599], ["W", 9.131, 11.761, 10.601], ["W", 5.21, 9.404, 11.225], ["W", 10.481, 9.431, 11.252], ["W", 1.392, 7.046, 11.342], ["W", 2.819, 4.735, 11.58], ["W", 8.119, 4.728, 11.633], ["W", 4.266, 2.422, 11.641], ["W", 9.542, 2.414, 11.641], ["W", 5.715, 0.144, 12.007], ["W", 0.473, 0.139, 12.009], ["W", 2.378, 9.959, 12.354], ["W", 7.625, 9.996, 12.376], ["C", 7.055, 6.527, 12.438], ["W", 8.977, 7.578, 12.633], ["W", 3.761, 7.603, 12.636], ["W", 5.292, 5.306, 12.711], ["W", 10.514, 5.251, 12.803], ["W", 6.664, 2.924, 12.957], ["W", 1.42, 2.927, 12.965], ["W", 8.121, 0.631, 13.196], ["W", 2.864, 0.633, 13.196], ["W", 4.76, 10.47, 13.564], ["W", 10.024, 10.468, 13.582], ["W", 6.203, 8.082, 13.782], ["W", 0.945, 8.117, 13.855], ["W", 2.383, 5.78, 14.06], ["W", 7.679, 5.716, 14.204], ["W", 9.091, 3.42, 14.224], ["W", 3.808, 3.458, 14.226], ["W", 5.239, 1.144, 14.471], ["W", 10.509, 1.139, 14.485], ["W", 7.158, 10.972, 14.792], ["W", 1.905, 10.976, 14.801], ["W", 3.336, 8.642, 15.094], ["W", 8.589, 8.65, 15.101], ["W", 4.769, 6.313, 15.302], ["W", 10.071, 6.343, 15.325]], "upper_crystal": {"fills_the_heights_above_A": 15.407, "vectors_A": [[-5.2552, 0.0, 0.0], [-0.4777, -12.1613, 0.0], [1.4332, -2.3272, 0.249]], "atoms_A": [["W", 6.202, 3.988, 15.531]]}}, "notes_on_the_results": {"doubts": ["Atoms in the middle between the two boundaries lie up to 0.2 Å from the crystal's sites, so the junction is strained where it meets the perfect crystals, and a longer cell may give other values."]}, "run_times": ["relaxations of the guest in the boundary's holes, on the learned potential PET-MAD (244 atoms): 573 s on 32 vCPUs (AMD EPYC).", "r²SCAN relaxation of the boundary with its guest, in our DFT code (244 atoms): 193 s on 32 vCPUs (AMD EPYC).", "r²SCAN single points of the grains' perfect crystals, in our DFT code, 2 runs (1 atoms): 8 to 42 s each on 16 vCPUs (AMD EPYC).", "r²SCAN relaxation of the clean boundary, in our DFT code (242 atoms): 199 s on 32 vCPUs (AMD EPYC 9755).", "relaxations of the guest in the perfect crystal's holes, on the learned potential PET-MAD (145 atoms): 57 s on 32 vCPUs (AMD EPYC).", "r²SCAN relaxation of the guest in the perfect crystal, in our DFT code, 2 runs (144 to 145 atoms): 381 to 758 s each on 16 vCPUs (AMD EPYC, Intel Xeon).", "r²SCAN single point of the perfect supercell, in our DFT code (144 atoms): 247 s on 16 vCPUs (Intel Xeon).", "r²SCAN single point of the guest in the perfect crystal, in our DFT code (145 atoms): 94 s on one H100.", "r²SCAN single point of the perfect supercell, in our DFT code (144 atoms): 69 s on one H100.", "PBEsol relaxation of the bulk, in our DFT code (1 atoms): 9 s on one H200.", "PBEsol single point of the guest in the perfect crystal, in our DFT code (145 atoms): 56 s on one H100.", "PBEsol single point of the perfect supercell, in our DFT code (144 atoms): 40 s on one H100.", "RPBE relaxation of the bulk, in our DFT code (1 atoms): 7 s on one H200.", "RPBE single point of the guest in the perfect crystal, in our DFT code (145 atoms): 57 s on one H100.", "RPBE single point of the perfect supercell, in our DFT code (144 atoms): 38 s on one H100.", "r²SCAN single point of the bicrystal with its guests, in our DFT code (244 atoms): 116 s on one H100.", "PBEsol single point of the bicrystal with its guests, in our DFT code (244 atoms): 90 s on one H100.", "PBEsol single points of the grains' perfect crystals, in our DFT code (1 atoms): 43 s on 16 vCPUs (Intel Xeon).", "RPBE single point of the bicrystal with its guests, in our DFT code (244 atoms): 61 s on one H100.", "RPBE single points of the grains' perfect crystals, in our DFT code (1 atoms): 60 s on 16 vCPUs (AMD EPYC).", "r²SCAN single point of the bicrystal, in our DFT code (242 atoms): 110 s on one H100.", "PBEsol single point of the bicrystal, in our DFT code (242 atoms): 1,644 s on 32 vCPUs (AMD EPYC).", "RPBE single point of the bicrystal, in our DFT code (242 atoms): 2,799 s on 32 vCPUs (Intel Xeon).", "r²SCAN transmission in our DFT code (365 atoms): 9,085 s on 32 vCPUs (AMD EPYC).", "PBEsol transmission in our DFT code (365 atoms): 8,926 s on 32 vCPUs (AMD EPYC).", "LAK transmission in our DFT code (365 atoms): 16,886 s on 32 vCPUs (Intel Xeon).", "PBEsol+SOC transmission in our DFT code, in which at least one calculation stopped for want of memory, 4 runs: 545 to 1,221 s each on 32 vCPUs (AMD EPYC, Intel Xeon).", "transmission in our DFT code, with no result as it ran out of memory, 3 runs: 136 to 417 s each on one H100.", "r²SCAN transmission in our DFT code (364 atoms): 568 s on one H100.", "PBEsol transmission in our DFT code (364 atoms): 334 s on one H100.", "LAK transmission in our DFT code (364 atoms): 682 s on one H100.", "r²SCAN relaxation of the boundary with its guests taken out again, in our DFT code (242 atoms): 659 s on 32 vCPUs (Intel Xeon)."]}